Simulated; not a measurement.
{"formula": "AlNSBr3", "space_group": "P2_1/c", "property": "band gap", "method": {"name": "HSE06, without phonons or spin–orbit coupling, but for the values that name the coupling", "program": "dft", "known_error": ""}, "notes": ["HSE06's band edges were sought on its k-mesh, at points where the ground state's bands lie at or near their edges, and where its own levels pointed to a narrower gap. So a place that symmetry doesn't fix is usually taken from those bands, and is only rough.", "Coordinates of k are in the reciprocal axes of the conventional cell."], "values": {"band_gap_eV": 2.66, "gap_type": "indirect, but nearly direct", "valence_top_at": "Γ", "conduction_bottom_at": "near k = (0.41, 0.17, −0.28)", "least_direct_gap_eV": 2.69, "least_direct_gap_at": "Γ", "band_gap_with_spin_orbit_eV": 2.62}, "structure": {"cell": {"a": 7.477, "b": 9.807, "c": 9.728, "beta": 115.3}, "sites": [["Al", "4e", 0.2273, 0.1296, 0.3391], ["N", "4e", 0.0985, 0.0441, 0.4524], ["S", "4e", 0.145, 0.5304, 0.1173], ["Br", "4e", 0.0642, 0.6691, 0.3726], ["Br", "4e", 0.3733, 0.1743, 0.9538], ["Br", "4e", 0.4115, 0.5334, 0.7903]], "relaxed_in": "r²SCAN+rVV10", "starting_structure": "a measured one from the Crystallography Open Database"}, "ground_state": {"method": "r²SCAN+rVV10", "program": "dft", "energy_above_hull_meV_per_atom": 146, "band_gap_eV": 1.98, "magnetic_order": "none"}, "notes_on_the_results": {"notes": ["The gap with spin–orbit coupling is HSE06's, less the 0.04 eV that the coupling takes from the gap in r²SCAN on this structure."]}, "run_times": {"this_property": ["HSE06 single point with band energies (24 atoms, 20 k-points, bands at 7 k-points): 22 s on 32 vCPUs (AMD EPYC).", "r²SCAN single point (24 atoms, 20 k-points): 12 s on 4 vCPUs (AMD EPYC).", "r²SCAN single point (24 atoms, 72 k-points): 8 s on 16 vCPUs (AMD EPYC).", "r²SCAN single point with band energies, 2 runs (24 atoms, 20 k-points): 7 s (bands at 26 k-points) and 16 s (bands at 69 k-points) on 16 vCPUs (AMD EPYC).", "r²SCAN+SOC single point with band energies (24 atoms, 20 k-points, with a search for the band edges over many further k-points): 26 s on 16 vCPUs (AMD EPYC).", "Together these used 28 vCPU-minutes.", "Of these, the runs added for a study of the band edges with spin–orbit coupling (methods run: r²SCAN, r²SCAN+SOC) used 16 vCPU-minutes.", "A calculation may also rest on runs that weren't added for it."]}}